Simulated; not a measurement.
{"formula": "IrAg2Zn3", "space_group": "Cmmm", "property": "pair of antisites", "of": {"defect": "Ag and Ir on each other's sites", "charge": 0}, "method": {"name": "r²SCAN supercell, relaxed in a fixed cell", "program": "dft", "known_error": "It wasn't checked against measurement; in our tests larger cells changed it by up to 0.52 eV, and may change it by more where the two atoms aren't neighbours or leave their sites."}, "notes": ["Two nearby atoms of unlike elements, from among Ag, Ir and Zn, were exchanged in a supercell of 72 atoms that repeats every 11.2 Å, and all atoms were relaxed in the fixed cell.", "An element's sites are numbered in the order in which the structure lists them.", "The values leave out spin–orbit coupling."], "structure": {"cell": {"a": 4.087, "b": 12.273, "c": 7.109}, "sites": [["Ir", "4i", 0, 0.3359, 0], ["Ag", "2a", 0, 0, 0], ["Ag", "2d", 0, 0, 0.5], ["Ag", "4j", 0, 0.3357, 0.5], ["Zn", "4l", 0, 0.5, 0.2364], ["Zn", "8n", 0, 0.1722, 0.2323]], "relaxed_in": "r²SCAN", "starting_structure": "a calculated one from the Alexandria database"}, "values": {"energy_to_exchange_two_nearby_atoms_eV": -0.06}, "ground_state": {"method": "r²SCAN", "program": "dft", "energy_above_hull_meV_per_atom": 72, "magnetic_order": "none"}, "notes_on_the_results": {"notes": ["The cheapest pair is Ag1–Ir (2.87 Å), whose exchange takes −0.06 eV. Since that is below zero, the crystal is lower with some atoms exchanged than in this order.", "The mean distance to the atoms that were nearest to each site goes from 2.73 to 2.70 Å with Ir on Ag1's site (3 Ir, 1 Ag and 8 Zn, which end at 2.57 to 2.94 Å) and from 2.67 to 2.72 Å with Ag on Ir's site (1 Ir, 1 Ag and 8 Zn, which end at 2.66 to 2.86 Å).", "A learned potential (PET-OMat) gave DFT its first guesses, and found no other low minimum by pushing the atoms around this pair, leaving aside any in which it goes back. Also relaxed: Ag1–Zn1 (2.65 Å), 0.32 eV higher; Ag3–Ir (3.55 Å), 0.33 eV higher; Ag1–Zn2 (2.68 Å), 0.34 eV higher; Ag2–Ir (4.57 Å), 0.36 eV higher; Ag3–Zn1 (2.75 Å), 0.78 eV higher; Ag2–Zn1 (2.77 Å), 0.79 eV higher; Ag3–Zn2 (2.79 Å), 0.81 eV higher; Ag3–Zn2 (2.76 Å), 0.81 eV higher; Ag2–Zn2 (2.84 Å), 0.84 eV higher. That comparison is only on the relaxation's coarser k-points. Further pairs were relaxed only with that potential, which puts Ir–Zn2 (2.63 Å), Ir–Zn2 (2.60 Å) and Ir–Zn1 (2.62 Å) higher, though it can misrank them."]}, "run_times": {"this_property": ["The learned potential PET-OMat, relaxations of a supercell with an antisite pair (72 atoms, 13 defect positions): 28 s on 16 vCPUs (Intel Xeon).", "r²SCAN relaxation in a fixed cell, 11 runs (72 atoms, 16 k-points): from 47 s to 2.1 min (both of those: 4 steps) on 16 vCPUs, summing to 13 min.", "r²SCAN single point, 22 runs: from 15 s (12 atoms, 750 k-points) to 4.2 min (72 atoms, 5×5×5 k-mesh) on 16 vCPUs, summing to 34 min.", "r²SCAN single point (12 atoms, 96 k-points): 8 s on 4 vCPUs (Intel Xeon).", "Together these used 13 vCPU-hours.", "Its runs, timed or not, include those on the perfect crystal."]}}